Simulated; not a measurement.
{"formula": "SrNiGaGe2", "space_group": "I-4m2", "property": "optical response and colour of a metal", "method": {"name": "r²SCAN", "program": "dft", "known_error": "In our tests on 21 metals, its reflectance near 633 nm missed the measured one by 4 percentage points in the median, but by 19 to 28 in copper, TiN and AuAl₂, and in an earlier test by 38 in VN."}, "notes": ["The spectrum is that of independent particles, without local fields or spin–orbit coupling. The free electrons' damping isn't calculated, but taken as 0.1 eV. The transitions between bands are smeared by 0.1 eV, and their lifetimes, which would smooth peaks and dips, are left out.", "A reflectance is a flat surface's at normal incidence, and the colour is that of its mirror reflection in daylight. They and ε are means over polarisations. The film is free-standing and has that mean ε, and the sunlight is AM1.5G. The sphere is far smaller than the wavelength, and a value for a range is a mean over photon energy. The dip is the lowest clear local minimum from 390 to 750 nm, and its place is only rough.", "The lowest plasmon is taken as the first energy at which ε₁ rises through zero with an ε₂ under 2, or under 5 if that zero is sharp. The strongest peak of energy loss can lie far higher. Over 8 eV ε₁ often grazes zero, so the plasmon can be many eV wide, and another zero could have counted. Its energy hasn't been tested against measurement."], "values": {"unscreened_plasma_energy_of_free_electrons_eV": 3.99, "least_unscreened_plasma_energy_over_polarisations_eV": 2.95, "polarisation_of_plasmon_and_onset": "across c", "lowest_plasmon_eV": 14.51, "interband_onset_eV": null, "reflectance_percent": {"450 nm": 43, "550 nm": 55, "633 nm": 57, "650 nm": 57}, "permittivity_at_633_nm": {"ε1": -1.4, "ε2": 22}, "dip_in_reflectance": {"wavelength_nm": 410, "reflectance_percent": 39}, "interband_ε2": {"0.5 eV": 27, "0.75 eV": 36, "1 eV": 23, "1.25 eV": 27, "1.5 eV": 24, "2 eV": 21, "3 eV": 10, "5 eV": 8.2}, "plasmonic_quality_−ε1/ε2_at_633_nm": 0.06, "colour_CIELAB": {"L*": 78, "a*": 0, "b*": 11, "C*": 11}, "sunlight_absorbed_by_an_opaque_piece_percent": 45, "daylight_through_a_10_nm_film_percent": 27, "width_of_hyperbolic_range_eV": 0.0, "absorption_of_a_small_sphere_in_water_um2_per_um3": {"400 to 700 nm": 17, "700 to 1350 nm": 5.5}, "mean_interband_ε2_from_800_to_2500_nm": 29}, "structure": {"cell": {"a": 4.202, "c": 10.662}, "sites": [["Sr", "2a", 0, 0, 0], ["Ni", "2c", 0, 0.5, 0.25], ["Ga", "2d", 0, 0.5, 0.75], ["Ge", "4e", 0, 0, 0.3762]], "relaxed_in": "r²SCAN", "starting_structure": "a calculated one from the Alexandria database"}, "ground_state": {"method": "r²SCAN", "program": "dft", "energy_above_hull_meV_per_atom": 95, "magnetic_order": "none"}, "notes_on_the_results": {"notes": ["The free electrons' plasma energy is 3.99 eV (4.4 across c and 3.0 along c). The plasmon is given for light polarised across c, where the crystal conducts best. That polarisation's ε₁ first rises through zero at 1.27 eV, but with an ε₂ of 15 that is too damped to count as a plasmon. The lowest zero that is sharp, or has little loss, is the plasmon at 14.51 eV.", "Up to 8 eV, the mean ε₂ of the transitions between bands has local peaks of 42 at 0.7 eV and 16 at 3.6 eV. For light polarised across c, the ε₂ of the transitions between bands is already over 1 at 0.3 eV, the lowest energy that is looked at, so no onset is given. A clear window, in which it stays under 1 just above the plasmon, is looked for only where the plasmon lies under 5 eV.", "At 633 nm, by axis, ε is 0.91 + 22i across c and −6.0 + 21i along c. Depending on the polarisation, it reflects 55% across c and 60% along c, a contrast of 6 points by the unrounded values.", "Between 0.5 and 5 eV, a small sphere of it in water absorbs with its most prominent peak at 2.84 eV, where its cross-section for each volume is 23 μm² per μm³ and ε is 2.2 + 9.6i for the polarisation that absorbs most. By 5 eV that cross-section has risen further, to 64. The sphere's plasmon needs ε₁ near −3.5 and a small ε₂.", "From 0.39 eV to 1.26 eV, ε₁ is negative for one polarisation and positive for another, and that is the widest of several such stretches. But to count as hyperbolic it has to be larger in size than ε₂ in both, and no such range is 0.05 eV wide. Within that stretch it comes nearest at 0.47 eV, where ε is −29 + 40i across c and 20 + 29i along c."]}, "run_times": {"this_property": ["r²SCAN single point with independent-particle optics (5 atoms, 600 k-points, 73 bands, k·p interpolation between the k-points): 90 s on 4 vCPUs (Intel Xeon)."]}}